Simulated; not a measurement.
{"formula": "Mg3Fe4V6O24", "space_group": "P-1", "property": "infrared spectrum", "method": {"name": "r²SCAN+U (U = 2.5 eV on Fe and 1 eV on V), from the harmonic vibrations at Γ and the Born charges, with those charges from Berry phases, and with the electronic permittivity in HSE06", "program": "dft", "known_error": "In our tests of r²SCAN on 200 measured infrared and Raman lines of 41 crystals, half of the frequencies were within 1.6% and nine in ten within 7%, soft ones worst, but no intensity was compared with a measurement; none of those tests was on a magnet."}, "notes": ["In our tests HSE06's electronic permittivity was 5% below the measured one in MnO, and 7 to 25% below PBEsol+U's in four oxides.", "By symmetry, the optical modes are 54Ag, seen in Raman spectra alone; and 54Au, seen in infrared spectra alone.", "Only a few kinds of bond are examined in naming a mode's motion, so it may also stretch others.", "The lines are at their harmonic, transverse frequencies, and a negative one is imaginary. Stability away from Γ wasn't calculated. Intensities are areas, averaged over directions and for a mole of the formula as it's written. A relative one has the largest as 100, and is null where symmetry forbids the line. Only the main shares of the kinetic energy are given.", "The remaining notes are on the crystal's structure and ground state.", "In our tests on oxides, the gap in r²SCAN with a U missed measured ones by 0.5 eV on average, and was about as often too wide as too narrow.", "r²SCAN+U can choose the wrong magnetic order, or give one to a crystal that really has none."], "caution": "Some of these results are doubtful; see the notes after them.", "structure": {"cell": {"a": 6.657, "b": 8.053, "c": 9.738, "alpha": 105.12, "beta": 106.13, "gamma": 101.99}, "sites": [["Mg", "1a", 0, 0, 0], ["Mg", "2i", 0.2784, 0.7967, 0.2902], ["Fe", "2i", 0.0495, 0.7133, 0.5168], ["Fe", "2i", 0.3804, 0.4552, 0.1107], ["V", "2i", 0.0997, 0.5916, 0.8322], ["V", "2i", 0.225, 0.1559, 0.7739], ["V", "2i", 0.3953, 0.2271, 0.3707], ["O", "2i", 0.0123, 0.2142, 0.6666], ["O", "2i", 0.0692, 0.5518, 0.6421], ["O", "2i", 0.1194, 0.8017, 0.9141], ["O", "2i", 0.1313, 0.5357, 0.1527], ["O", "2i", 0.1866, 0.9384, 0.6922], ["O", "2i", 0.219, 0.1997, 0.9583], ["O", "2i", 0.2325, 0.2796, 0.4689], ["O", "2i", 0.2584, 0.0184, 0.2349], ["O", "2i", 0.332, 0.5361, 0.9225], ["O", "2i", 0.3589, 0.7692, 0.4995], ["O", "2i", 0.4425, 0.3753, 0.2789], ["O", "2i", 0.473, 0.2684, 0.7719]], "relaxed_in": "r²SCAN+U (U = 2.5 eV on Fe and 1 eV on V)", "starting_structure": "a calculated one from the Materials Project"}, "values": {"infrared_active_lines": 54, "strongest_line_cm-1": null, "as_calculated_for_the_unstable_structure": {"strongest_line_cm-1": 688, "its_intensity_km_per_mol": 5955, "total_intensity_km_per_mol": 42549, "highest_polar_longitudinal_frequency_cm-1": 1038, "lines": [{"frequency_cm-1": -60, "symmetry": "Au", "relative_intensity": 5, "raman_active": false, "kinetic_energy": "Mg 84%", "motion": "stretches Mg–O"}, {"frequency_cm-1": 98, "symmetry": "Ag", "relative_intensity": null, "raman_active": true, "kinetic_energy": "O 55%, V 25%"}, {"frequency_cm-1": 100, "symmetry": "Ag", "relative_intensity": null, "raman_active": true, "kinetic_energy": "O 41%, Fe 34%, V 23%"}, {"frequency_cm-1": 104, "symmetry": "Au", "relative_intensity": 0, "raman_active": false, "kinetic_energy": "O 41%, Fe 34%, V 21%"}, {"frequency_cm-1": 110, "symmetry": "Au", "relative_intensity": 0, "raman_active": false, "kinetic_energy": "O 78%", "motion": "turns VO₄ groups"}, {"frequency_cm-1": 110, "symmetry": "Ag", "relative_intensity": null, "raman_active": true, "kinetic_energy": "O 52%, V 29%", "motion": "shifts VO₄ groups"}, {"frequency_cm-1": 115, "symmetry": "Ag", "relative_intensity": null, "raman_active": true, "kinetic_energy": "O 50%, V 24%, Fe 23%"}, {"frequency_cm-1": 126, "symmetry": "Au", "relative_intensity": 2, "raman_active": false, "kinetic_energy": "O 73%, V 16%"}, {"frequency_cm-1": 127, "symmetry": "Ag", "relative_intensity": null, "raman_active": true, "kinetic_energy": "O 53%, V 24%, Fe 19%"}, {"frequency_cm-1": 132, "symmetry": "Ag", "relative_intensity": null, "raman_active": true, "kinetic_energy": "O 61%, V 21%, Fe 17%"}, {"frequency_cm-1": 135, "symmetry": "Au", "relative_intensity": 0, "raman_active": false, "kinetic_energy": "O 43%, V 28%, Fe 24%"}, {"frequency_cm-1": 145, "symmetry": "Ag", "relative_intensity": null, "raman_active": true, "kinetic_energy": "O 69%"}, {"frequency_cm-1": 156, "symmetry": "Au", "relative_intensity": 0, "raman_active": false, "kinetic_energy": "O 46%, Mg 23%, V 16%"}, {"frequency_cm-1": 158, "symmetry": "Au", "relative_intensity": 0, "raman_active": false, "kinetic_energy": "O 53%, V 36%", "motion": "shifts VO₄ groups"}, {"frequency_cm-1": 162, "symmetry": "Ag", "relative_intensity": null, "raman_active": true, "kinetic_energy": "O 58%, V 24%"}, {"frequency_cm-1": 164, "symmetry": "Au", "relative_intensity": 0, "raman_active": false, "kinetic_energy": "O 44%, Fe 34%, V 17%"}, {"frequency_cm-1": 167, "symmetry": "Ag", "relative_intensity": null, "raman_active": true, "kinetic_energy": "Fe 41%, O 40%, V 16%"}, {"frequency_cm-1": 169, "symmetry": "Au", "relative_intensity": 2, "raman_active": false, "kinetic_energy": "O 54%, Fe 25%, V 16%"}, {"frequency_cm-1": 175, "symmetry": "Ag", "relative_intensity": null, "raman_active": true, "kinetic_energy": "V 37%, O 34%, Fe 26%", "motion": "shifts VO₄ groups"}, {"frequency_cm-1": 179, "symmetry": "Ag", "relative_intensity": null, "raman_active": true, "kinetic_energy": "O 49%, Fe 30%"}, {"frequency_cm-1": 185, "symmetry": "Au", "relative_intensity": 4, "raman_active": false, "kinetic_energy": "O 40%, V 28%, Fe 21%"}, {"frequency_cm-1": 189, "symmetry": "Au", "relative_intensity": 2, "raman_active": false, "kinetic_energy": "O 52%, V 21%, Mg 18%"}, {"frequency_cm-1": 194, "symmetry": "Ag", "relative_intensity": null, "raman_active": true, "kinetic_energy": "O 63%, V 20%, Fe 17%"}, {"frequency_cm-1": 200, "symmetry": "Ag", "relative_intensity": null, "raman_active": true, "kinetic_energy": "O 64%, V 24%"}, {"frequency_cm-1": 202, "symmetry": "Au", "relative_intensity": 4, "raman_active": false, "kinetic_energy": "O 61%, Fe 18%"}, {"frequency_cm-1": 203, "symmetry": "Ag", "relative_intensity": null, "raman_active": true, "kinetic_energy": "O 43%, Fe 29%, V 27%"}, {"frequency_cm-1": 214, "symmetry": "Au", "relative_intensity": 5, "raman_active": false, "kinetic_energy": "O 51%, Fe 32%"}, {"frequency_cm-1": 217, "symmetry": "Ag", "relative_intensity": null, "raman_active": true, "kinetic_energy": "O 66%"}, {"frequency_cm-1": 224, "symmetry": "Au", "relative_intensity": 10, "raman_active": false, "kinetic_energy": "O 57%, Fe 32%"}, {"frequency_cm-1": 224, "symmetry": "Ag", "relative_intensity": null, "raman_active": true, "kinetic_energy": "O 54%, Fe 33%"}, {"frequency_cm-1": 234, "symmetry": "Ag", "relative_intensity": null, "raman_active": true, "kinetic_energy": "O 66%, Fe 17%"}, {"frequency_cm-1": 238, "symmetry": "Au", "relative_intensity": 4, "raman_active": false, "kinetic_energy": "O 60%"}, {"frequency_cm-1": 244, "symmetry": "Au", "relative_intensity": 15, "raman_active": false, "kinetic_energy": "O 73%, Fe 19%"}, {"frequency_cm-1": 250, "symmetry": "Ag", "relative_intensity": null, "raman_active": true, "kinetic_energy": "O 57%, V 19%"}, {"frequency_cm-1": 254, "symmetry": "Au", "relative_intensity": 2, "raman_active": false, "kinetic_energy": "O 72%"}, {"frequency_cm-1": 257, "symmetry": "Ag", "relative_intensity": null, "raman_active": true, "kinetic_energy": "O 54%, Fe 20%, Mg 20%"}, {"frequency_cm-1": 258, "symmetry": "Au", "relative_intensity": 5, "raman_active": false, "kinetic_energy": "O 60%, V 16%, Mg 15%"}, {"frequency_cm-1": 267, "symmetry": "Ag", "relative_intensity": null, "raman_active": true, "kinetic_energy": "O 75%"}, {"frequency_cm-1": 270, "symmetry": "Au", "relative_intensity": 4, "raman_active": false, "kinetic_energy": "O 65%, Fe 16%"}, {"frequency_cm-1": 276, "symmetry": "Au", "relative_intensity": 3, "raman_active": false, "kinetic_energy": "O 51%, Mg 30%, Fe 16%"}, {"frequency_cm-1": 281, "symmetry": "Ag", "relative_intensity": null, "raman_active": true, "kinetic_energy": "O 56%, Fe 24%, V 17%"}, {"frequency_cm-1": 288, "symmetry": "Au", "relative_intensity": 12, "raman_active": false, "kinetic_energy": "O 67%"}, {"frequency_cm-1": 292, "symmetry": "Ag", "relative_intensity": null, "raman_active": true, "kinetic_energy": "O 68%", "motion": "bends VO₄ groups"}, {"frequency_cm-1": 296, "symmetry": "Ag", "relative_intensity": null, "raman_active": true, "kinetic_energy": "O 63%"}, {"frequency_cm-1": 298, "symmetry": "Au", "relative_intensity": 17, "raman_active": false, "kinetic_energy": "O 64%, Mg 25%"}, {"frequency_cm-1": 299, "symmetry": "Au", "relative_intensity": 14, "raman_active": false, "kinetic_energy": "O 52%, Fe 22%"}, {"frequency_cm-1": 307, "symmetry": "Ag", "relative_intensity": null, "raman_active": true, "kinetic_energy": "O 66%, Fe 16%"}, {"frequency_cm-1": 313, "symmetry": "Au", "relative_intensity": 10, "raman_active": false, "kinetic_energy": "O 60%, Mg 17%", "motion": "bends VO₄ groups"}, {"frequency_cm-1": 319, "symmetry": "Ag", "relative_intensity": null, "raman_active": true, "kinetic_energy": "O 55%, Fe 19%, V 18%"}, {"frequency_cm-1": 320, "symmetry": "Au", "relative_intensity": 10, "raman_active": false, "kinetic_energy": "O 55%, V 21%"}, {"frequency_cm-1": 329, "symmetry": "Ag", "relative_intensity": null, "raman_active": true, "kinetic_energy": "O 62%, V 18%"}, {"frequency_cm-1": 335, "symmetry": "Au", "relative_intensity": 5, "raman_active": false, "kinetic_energy": "O 70%", "motion": "bends VO₄ groups"}, {"frequency_cm-1": 339, "symmetry": "Ag", "relative_intensity": null, "raman_active": true, "kinetic_energy": "O 76%", "motion": "bends VO₄ groups"}, {"frequency_cm-1": 339, "symmetry": "Au", "relative_intensity": 4, "raman_active": false, "kinetic_energy": "O 63%, V 19%", "motion": "bends VO₄ groups"}, {"frequency_cm-1": 345, "symmetry": "Ag", "relative_intensity": null, "raman_active": true, "kinetic_energy": "O 64%, Fe 19%", "motion": "stretches Fe–O"}, {"frequency_cm-1": 346, "symmetry": "Au", "relative_intensity": 11, "raman_active": false, "kinetic_energy": "O 54%, Mg 20%, Fe 16%"}, {"frequency_cm-1": 353, "symmetry": "Ag", "relative_intensity": null, "raman_active": true, "kinetic_energy": "O 60%, Mg 31%"}, {"frequency_cm-1": 358, "symmetry": "Au", "relative_intensity": 12, "raman_active": false, "kinetic_energy": "O 74%"}, {"frequency_cm-1": 363, "symmetry": "Au", "relative_intensity": 2, "raman_active": false, "kinetic_energy": "O 60%, Mg 20%"}, {"frequency_cm-1": 364, "symmetry": "Ag", "relative_intensity": null, "raman_active": true, "kinetic_energy": "O 75%"}, {"frequency_cm-1": 367, "symmetry": "Au", "relative_intensity": 3, "raman_active": false, "kinetic_energy": "O 64%, Mg 16%"}, {"frequency_cm-1": 378, "symmetry": "Ag", "relative_intensity": null, "raman_active": true, "kinetic_energy": "O 75%, V 16%", "motion": "bends VO₄ groups"}, {"frequency_cm-1": 383, "symmetry": "Ag", "relative_intensity": null, "raman_active": true, "kinetic_energy": "O 72%"}, {"frequency_cm-1": 384, "symmetry": "Au", "relative_intensity": 3, "raman_active": false, "kinetic_energy": "O 68%, Mg 16%", "motion": "bends VO₄ groups"}, {"frequency_cm-1": 393, "symmetry": "Au", "relative_intensity": 2, "raman_active": false, "kinetic_energy": "O 78%", "motion": "bends VO₄ groups"}, {"frequency_cm-1": 394, "symmetry": "Ag", "relative_intensity": null, "raman_active": true, "kinetic_energy": "O 78%", "motion": "bends VO₄ groups"}, {"frequency_cm-1": 399, "symmetry": "Au", "relative_intensity": 6, "raman_active": false, "kinetic_energy": "O 48%, Mg 37%", "motion": "stretches Mg–O"}, {"frequency_cm-1": 402, "symmetry": "Ag", "relative_intensity": null, "raman_active": true, "kinetic_energy": "O 69%", "motion": "bends VO₄ groups"}, {"frequency_cm-1": 407, "symmetry": "Au", "relative_intensity": 6, "raman_active": false, "kinetic_energy": "O 53%, Mg 19%, V 18%"}, {"frequency_cm-1": 408, "symmetry": "Ag", "relative_intensity": null, "raman_active": true, "kinetic_energy": "O 77%", "motion": "bends VO₄ groups"}, {"frequency_cm-1": 425, "symmetry": "Au", "relative_intensity": 13, "raman_active": false, "kinetic_energy": "O 73%, Mg 18%", "motion": "bends VO₄ groups"}, {"frequency_cm-1": 428, "symmetry": "Ag", "relative_intensity": null, "raman_active": true, "kinetic_energy": "O 83%", "motion": "bends VO₄ groups"}, {"frequency_cm-1": 434, "symmetry": "Ag", "relative_intensity": null, "raman_active": true, "kinetic_energy": "O 81%", "motion": "bends VO₄ groups"}, {"frequency_cm-1": 440, "symmetry": "Au", "relative_intensity": 2, "raman_active": false, "kinetic_energy": "O 84%", "motion": "bends VO₄ groups"}, {"frequency_cm-1": 443, "symmetry": "Ag", "relative_intensity": null, "raman_active": true, "kinetic_energy": "O 81%", "motion": "bends VO₄ groups"}, {"frequency_cm-1": 453, "symmetry": "Ag", "relative_intensity": null, "raman_active": true, "kinetic_energy": "O 67%, Mg 21%", "motion": "bends VO₄ groups"}, {"frequency_cm-1": 454, "symmetry": "Ag", "relative_intensity": null, "raman_active": true, "kinetic_energy": "O 82%, V 15%", "motion": "bends VO₄ groups"}, {"frequency_cm-1": 455, "symmetry": "Au", "relative_intensity": 4, "raman_active": false, "kinetic_energy": "O 73%, Mg 20%", "motion": "bends VO₄ groups"}, {"frequency_cm-1": 462, "symmetry": "Au", "relative_intensity": 1, "raman_active": false, "kinetic_energy": "O 81%", "motion": "bends VO₄ groups"}, {"frequency_cm-1": 470, "symmetry": "Ag", "relative_intensity": null, "raman_active": true, "kinetic_energy": "O 85%", "motion": "bends VO₄ groups"}, {"frequency_cm-1": 475, "symmetry": "Au", "relative_intensity": 17, "raman_active": false, "kinetic_energy": "O 80%", "motion": "bends VO₄ groups"}, {"frequency_cm-1": 489, "symmetry": "Au", "relative_intensity": 3, "raman_active": false, "kinetic_energy": "O 79%", "motion": "bends VO₄ groups"}, {"frequency_cm-1": 492, "symmetry": "Ag", "relative_intensity": null, "raman_active": true, "kinetic_energy": "O 80%", "motion": "bends VO₄ groups"}, {"frequency_cm-1": 507, "symmetry": "Au", "relative_intensity": 9, "raman_active": false, "kinetic_energy": "O 90%", "motion": "bends VO₄ groups"}, {"frequency_cm-1": 688, "symmetry": "Au", "relative_intensity": 100, "raman_active": false, "kinetic_energy": "O 60%, V 39%", "motion": "stretches V–O antisymmetrically"}, {"frequency_cm-1": 716, "symmetry": "Ag", "relative_intensity": null, "raman_active": true, "kinetic_energy": "O 64%, V 35%", "motion": "stretches V–O antisymmetrically"}, {"frequency_cm-1": 721, "symmetry": "Au", "relative_intensity": 77, "raman_active": false, "kinetic_energy": "O 66%, V 33%", "motion": "stretches V–O antisymmetrically"}, {"frequency_cm-1": 723, "symmetry": "Au", "relative_intensity": 76, "raman_active": false, "kinetic_energy": "O 65%, V 34%", "motion": "stretches V–O antisymmetrically"}, {"frequency_cm-1": 749, "symmetry": "Ag", "relative_intensity": null, "raman_active": true, "kinetic_energy": "O 66%, V 33%", "motion": "stretches V–O antisymmetrically"}, {"frequency_cm-1": 762, "symmetry": "Ag", "relative_intensity": null, "raman_active": true, "kinetic_energy": "O 72%, V 27%", "motion": "stretches V–O antisymmetrically"}, {"frequency_cm-1": 773, "symmetry": "Au", "relative_intensity": 29, "raman_active": false, "kinetic_energy": "O 74%, V 25%", "motion": "stretches V–O antisymmetrically"}, {"frequency_cm-1": 774, "symmetry": "Ag", "relative_intensity": null, "raman_active": true, "kinetic_energy": "O 72%, V 27%", "motion": "stretches V–O antisymmetrically"}, {"frequency_cm-1": 781, "symmetry": "Au", "relative_intensity": 55, "raman_active": false, "kinetic_energy": "O 74%, V 25%", "motion": "stretches V–O antisymmetrically"}, {"frequency_cm-1": 793, "symmetry": "Ag", "relative_intensity": null, "raman_active": true, "kinetic_energy": "O 72%, V 27%", "motion": "stretches V–O antisymmetrically"}, {"frequency_cm-1": 807, "symmetry": "Ag", "relative_intensity": null, "raman_active": true, "kinetic_energy": "O 73%, V 27%", "motion": "stretches V–O antisymmetrically"}, {"frequency_cm-1": 819, "symmetry": "Au", "relative_intensity": 9, "raman_active": false, "kinetic_energy": "O 71%, V 28%", "motion": "stretches V–O antisymmetrically"}, {"frequency_cm-1": 829, "symmetry": "Ag", "relative_intensity": null, "raman_active": true, "kinetic_energy": "O 75%, V 25%", "motion": "stretches V–O antisymmetrically"}, {"frequency_cm-1": 830, "symmetry": "Au", "relative_intensity": 32, "raman_active": false, "kinetic_energy": "O 80%, V 19%", "motion": "stretches V–O"}, {"frequency_cm-1": 846, "symmetry": "Au", "relative_intensity": 13, "raman_active": false, "kinetic_energy": "O 80%, V 19%", "motion": "stretches V–O"}, {"frequency_cm-1": 861, "symmetry": "Ag", "relative_intensity": null, "raman_active": true, "kinetic_energy": "O 88%", "motion": "stretches V–O"}, {"frequency_cm-1": 892, "symmetry": "Ag", "relative_intensity": null, "raman_active": true, "kinetic_energy": "O 87%", "motion": "stretches V–O"}, {"frequency_cm-1": 900, "symmetry": "Au", "relative_intensity": 10, "raman_active": false, "kinetic_energy": "O 85%", "motion": "stretches V–O"}, {"frequency_cm-1": 927, "symmetry": "Ag", "relative_intensity": null, "raman_active": true, "kinetic_energy": "O 95%", "motion": "stretches V–O"}, {"frequency_cm-1": 928, "symmetry": "Au", "relative_intensity": 11, "raman_active": false, "kinetic_energy": "O 91%", "motion": "stretches V–O"}, {"frequency_cm-1": 947, "symmetry": "Au", "relative_intensity": 65, "raman_active": false, "kinetic_energy": "O 82%, V 18%", "motion": "stretches V–O"}, {"frequency_cm-1": 970, "symmetry": "Ag", "relative_intensity": null, "raman_active": true, "kinetic_energy": "O 79%, V 21%", "motion": "stretches V–O antisymmetrically"}, {"frequency_cm-1": 987, "symmetry": "Au", "relative_intensity": 5, "raman_active": false, "kinetic_energy": "O 78%, V 22%", "motion": "stretches V–O"}, {"frequency_cm-1": 1001, "symmetry": "Ag", "relative_intensity": null, "raman_active": true, "kinetic_energy": "O 77%, V 22%", "motion": "stretches V–O antisymmetrically"}]}}, "ground_state": {"method": "r²SCAN+U", "program": "dft", "energy_above_hull_meV_per_atom": 2, "magnetic_order": "antiferromagnetic"}, "notes_on_the_results": {"notes": ["No line or strength counts as a value, since the structure is unstable.", "The Born charges, as means over directions and each element's atoms, are 2.46 for Mg, 4.48 for Fe, 4.20 for V and −2.10 for O. A line's dipole needn't follow from the mean Born charges, since their principal values run from 2.02 to 2.99 for Mg, from 3.29 to 4.85 for V and from −5.08 to −0.64 for O.", "An imaginary frequency means that in r²SCAN+U the crystal would distort along that vibration. Moving the atoms along the vibration at 60i cm⁻¹ would lower the space group to P1."]}, "run_times": {"this_property": ["r²SCAN+U finite-difference Γ-point phonons with their ground state (37 atoms, 36 k-points, spin-polarised): 1.8 h on 16 vCPUs (AMD EPYC).", "r²SCAN+U single point with Berry-phase polarisation, 112 runs (37 atoms, 60 k-points, spin-polarised): 56 to 86 s each on 16 vCPUs (AMD EPYC), summing to 2.1 h.", "HSE06 single point (37 atoms, 12 k-points, spin-polarised): 1.7 min on 16 vCPUs (AMD EPYC).", "HSE06 DFPT permittivity and Born charges with their ground state (37 atoms, 12 k-points, further k-points of its own for the field's response, spin-polarised): 13 min on 32 vCPUs (AMD EPYC).", "Together these used 69 vCPU-hours."]}}